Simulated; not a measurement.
{"formula": "C15H9BrN2O3S", "space_group": "P-1", "property": "refractive index and optical absorption", "method": {"name": "r²SCAN+rVV10 by independent particles, moved to HSE06's gap, without excitons, local fields, phonons or spin–orbit coupling", "program": "dft", "known_error": "In our tests on three crystals of molecules or rare-gas atoms the refractive index was 6 to 9% too high, partly because their relaxed cells are denser than the measured ones."}, "notes": ["Local fields, which are strong in a molecule or a molecular ion, would lower the index most along its bonds, and can halve the birefringence, though they hardly changed a carbonate's.", "The onsets rest on HSE06's gap, which is too narrow in such crystals, and leave out excitons, which lower a real edge and so take back much of that error, or reverse it. In our two tests, that gap lay 0.3 and 0.4 eV above the measured edge of absorption.", "Coordinates of k are in the reciprocal axes of the conventional cell.", "The remaining notes are on the crystal's structure and ground state.", "In a crystal of molecules, the gap in r²SCAN+rVV10 was typically 35 to 45% narrower than by G₀W₀ in our tests."], "caution": "The crystal's structure or ground state is in some doubt; see the notes after the results.", "structure": {"cell": {"a": 5.522, "b": 7.122, "c": 17.891, "alpha": 100.07, "beta": 91.55, "gamma": 99.61}, "sites": [["C", "2i", 0.0919, 0.0654, 0.2005], ["C", "2i", -0.0221, 0.2287, 0.9304], ["C", "2i", 0.1196, 0.206, 0.2743], ["C", "2i", 0.0474, 0.7912, 0.5929], ["C", "2i", 0.0383, 0.3184, 0.6727], ["C", "2i", 0.1007, 0.7694, 0.4578], ["C", "2i", 0.1496, 0.7678, 0.3816], ["C", "2i", 0.1923, 0.773, 0.1283], ["C", "2i", 0.0918, 0.8442, 0.676], ["C", "2i", 0.1334, 0.3141, 0.5209], ["C", "2i", 0.0749, 0.9333, 0.8597], ["C", "2i", 0.2278, 0.9162, 0.1929], ["C", "2i", 0.1124, 0.0796, 0.9239], ["C", "2i", 0.2697, 0.4025, 0.6524], ["C", "2i", 0.3192, 0.4016, 0.5771], ["H", "2i", 0.117, 0.3544, 0.2657], ["H", "2i", 0.0077, 0.3208, 0.7324], ["H", "2i", 0.0057, 0.3427, 0.9799], ["H", "2i", 0.2938, 0.2076, 0.305], ["H", "2i", 0.3282, 0.8314, 0.3653], ["H", "2i", 0.3637, 0.9123, 0.2369], ["H", "2i", 0.2459, 0.0767, 0.9689], ["H", "2i", 0.4107, 0.468, 0.6968], ["H", "2i", 0.4973, 0.4686, 0.5619], ["O", "2i", 0.3185, 0.4986, 0.0646], ["O", "2i", 0.2946, 0.929, 0.702], ["O", "2i", 0.4617, 0.6099, 0.1807], ["N", "2i", 0.1571, 0.298, 0.4441], ["N", "2i", 0.334, 0.6167, 0.124], ["S", "2i", 0.2904, 0.8636, 0.5383], ["Br", "2i", 0.2537, 0.7277, 0.8572]], "relaxed_in": "r²SCAN+rVV10", "starting_structure": "a measured one from the Crystallography Open Database"}, "values": {"refractive_index_at_long_wavelengths": 1.94, "electronic_permittivity": 3.75, "refractive_index_at_589_nm": 2.05, "refractive_index_at_589_nm_by_polarisation": {"at 43° from b": 1.83, "at 36° from a": 2.02, "at 30° from c": 2.27}, "birefringence_at_long_wavelengths": 0.359, "birefringence_at_589_nm": 0.432, "abbe_number": 9.6, "onset_of_direct_absorption_at_1_per_μm_eV": 3.14, "onset_above_band_gap_eV": 0.21, "onset_of_direct_absorption_at_10_per_μm_eV": 3.4, "direct_absorption_at_589_nm_per_μm": 0, "efficiency_of_an_ideal_solar_cell_0.5_μm_thick_by_direct_absorption_percent": 3.4}, "ground_state": {"method": "r²SCAN+rVV10", "program": "dft", "energy_above_hull_meV_per_atom": 381, "magnetic_order": "none"}, "notes_on_the_results": {"notes": ["Every transition is moved up by 0.70 eV, which makes the least direct gap 2.95 eV, as in HSE06. That is also its band gap, to within 0.02 eV.", "The transition across r²SCAN+rVV10's least direct gap, at a point near k = (0.43, 0.25, −0.19), is forbidden or nearly so: its Kane energy 2|p|²/m is under 0.01 eV. The first transition at that point whose mean Kane energy is 1 eV or more lies 0.94 eV higher.", "Some polarisation reaches 1 per μm at 3.09 eV, and at 3.30 eV all of them do, a spread of 0.21 eV. The first polarisation lies at 40° from c and the last at 42° from b, 85° apart.", "Up to 10 eV, the mean ε₂, smoothed by 0.1 eV, has peaks of 5.6 at 3.9 eV, 3.5 at 5.7 eV and 2.0 at 7.4 eV.", "Sunlight (AM1.5G) offers 2.2 mA/cm² above the band gap of 2.93 eV, of which a film 500 nm thick on a mirror, with no reflection at its front, absorbs 1.4. With only the radiative loss of a perfect absorber with that gap, a film's efficiency would be 3.4%.", "The remaining notes are on the crystal's structure and ground state.", "The crystal's relaxation moved far from the starting structure.", "Its volume ends 6% smaller than in the measured structure from which it began. The calculation leaves out thermal and zero-point expansion."]}, "run_times": {"this_property": ["HSE06 single point with band energies (62 atoms, 16 k-points, bands at 7 k-points): 61 s on 32 vCPUs (Intel Xeon).", "r²SCAN+rVV10 single point with independent-particle optics (62 atoms, 30 k-points, 269 bands, k·p interpolation between the k-points): 2.0 min on 16 vCPUs (Intel Xeon).", "r²SCAN+rVV10 single point with independent-particle optics (62 atoms, 30 k-points, 1 k-point for the optics, 82 empty bands): 66 s on 16 vCPUs (Intel Xeon).", "Together these used 83 vCPU-minutes."]}}